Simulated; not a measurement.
{"formula": "CeB4O6(OH)2Cl", "space_group": "Cc", "property": "orbital make-up of the electronic states", "method": {"name": "r²SCAN+U (U = 1 eV on Ce), with Löwdin's projections of the states", "program": "dft", "known_error": "We haven't tested it with a U on an f shell, and without a U another choice of orbitals often changes a share by 10 to 60% of itself, and typically moves a centre by 0.1 eV, or by 0.3 for an early metal's d and 0.7 for a metal's p."}, "notes": ["The DFT code projects the states on free atoms' orbitals, made orthogonal by Löwdin's method, and our own script averages over energy, so counts and shares are approximate.", "A shell's centre is the mean energy of the middle 80% of its filled states, over all its element's atoms, and its marks are the means around their 10% and 90% points. Its count includes its share of the bonds, so a formally empty shell has one too.", "What a shell has below the lowest energy that is counted, as in the 2s bands of N, O and F, is left out, so its count can be short.", "Energies are from the valence-band top, and states are counted down to −12 eV. A shell may have gaps between its marks, so its centre is a mean and needn't be a level. Weight in a distant band can pull a mark far out, and the centre too.", "The U lowers the filled states of the shell that it acts on and raises the empty ones, so these figures depend on its size.", "The shares of the highest filled and the lowest empty state are means over any states that are degenerate with them. Those within 0.3 eV can differ, since a flatter band nearby can outweigh that state.", "Most metals' empty p shells aren't projected on, so their neighbours' counts and shares take in part of that weight.", "The d shell of Ce is wide enough to take in part of the neighbours' states, so its weight in the filled states can be too high.", "These states are calculated without spin–orbit coupling, which would split Ce 4f.", "The remaining notes are on the crystal's structure and ground state.", "In our tests on UO₂, CeO₂ and CeF₃, the gap in r²SCAN+U was about 1 to 3 eV too narrow (against the measured gaps in Chen and Kaltsoyannis, J. Phys. Chem. C 126, 11426, 2022; Lukens et al., Chemical Science, 2023; and Itoh et al., Journal of Luminescence, 2009).", "r²SCAN+U can choose the wrong magnetic order, or give one to a crystal that really has none."], "caution": "The crystal's structure or ground state is in some doubt; see the notes after the results.", "values": {"filled_shells": {"Ce 5d": {"electrons_per_atom": 1.1, "centre_eV": -4.66, "lower_mark_eV": -7.6, "upper_mark_eV": -3.0}, "Ce 4f": {"electrons_per_atom": 1.1, "centre_eV": -0.15, "lower_mark_eV": -2.8, "upper_mark_eV": 0.0}, "H 1s": {"electrons_per_atom": 0.4, "centre_eV": -7.99, "lower_mark_eV": -9.3, "upper_mark_eV": -4.7}, "B 2p": {"electrons_per_atom": 1.1, "centre_eV": -7.38, "lower_mark_eV": -10.0, "upper_mark_eV": -4.6}, "O 2p": {"electrons_per_atom": 4.9, "centre_eV": -5.36, "lower_mark_eV": -9.5, "upper_mark_eV": -2.7}, "Cl 3p": {"electrons_per_atom": 5.5, "centre_eV": -2.92, "lower_mark_eV": -4.2, "upper_mark_eV": -2.3}}, "shares_within_0.3_eV_of_the_valence_band_top_percent": {"Ce 4f": 98, "O 2p": 1, "Cl 3p": 1}, "shares_within_0.3_eV_of_the_conduction_band_bottom_percent": {"Ce 4f": 98, "O 2p": 1, "Ce 5d": 1}, "shares_of_the_highest_filled_state_percent": {"Ce 4f": 98, "O 2p": 1, "Cl 3p": 1}, "shares_of_the_lowest_empty_state_percent": {"Ce 4f": 99}, "other_spins_edge_below_the_valence_band_top_eV": 2.11, "other_spins_edge_above_the_conduction_band_bottom_eV": 0.88, "top_and_bottom_have_opposite_spins": false}, "structure": {"cell": {"a": 6.514, "b": 11.227, "c": 9.753, "beta": 105.06}, "sites": [["Ce", "4a", 0, 0.2058, 0], ["H", "4a", 0.0647, -0.008, 0.1945], ["H", "4a", 0.198, 0.2072, 0.657], ["B", "4a", 0.1538, 0.0955, 0.3708], ["B", "4a", 0.3134, 0.4459, 0.9194], ["B", "4a", 0.3996, 0.2435, 0.8476], ["B", "4a", 0.4702, 0.0333, 0.9374], ["O", "4a", 0.0162, 0.0161, 0.4306], ["O", "4a", 0.1102, 0.0736, 0.2161], ["O", "4a", 0.1159, 0.2179, 0.3995], ["O", "4a", 0.1872, 0.4631, 0.4506], ["O", "4a", 0.2457, 0.3346, 0.8773], ["O", "4a", 0.3487, 0.2233, 0.6936], ["O", "4a", 0.3534, 0.1352, 0.9205], ["O", "4a", 0.3786, 0.0748, 0.442], ["Cl", "4a", 0.3639, 0.3243, 0.193]], "relaxed_in": "r²SCAN+U (U = 1 eV on Ce)", "starting_structure": "a measured one from the Crystallography Open Database"}, "ground_state": {"method": "r²SCAN+U", "program": "dft", "energy_above_hull_meV_per_atom": 0, "magnetic_order": "ferromagnetic", "kind_of_order_is_decided_in_this_method": false}, "notes_on_the_results": {"notes": ["The remaining notes are on the crystal's structure and ground state.", "The magnetic order is undecided, since the lowest states are too close to rank with confidence.", "The electrons with a U may settle in several states, and this is the lowest that a search found in this cell."]}, "run_times": {"this_property": ["r²SCAN+U single point with density of states (32 atoms, 75 k-points, 600-point k-mesh for the density of states, spin-polarised): 4.6 min on 16 vCPUs (AMD EPYC)."]}}